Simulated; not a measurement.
{"material": "amorphous SiO₂/largely crystalline HfO₂ with an oxide layer of 50% Al and 50% Mg", "family": "dipole layers between amorphous silica and largely crystalline hafnia", "design": {"dopant": "Al", "codopant": "Mg", "share": 50}, "added_cations_1e14_per_cm2": {"Al": 3.63, "Mg": 3.63}, "method": "Learned potentials made this structure. NEP89 quenched the two films, and PET-MAD relaxed them, and then, with every mass set to 25 u, melted the middle of the stack at 5000 K, held it at 3200 K for 4.5 ps, cooled it to 1400 K in 9 ps and then to 100 K, and relaxed it. r²SCAN at 500 eV (PAW, Γ point, dipole correction) then relaxed it for up to 12 steps, towards 0.12 eV/Å. Atoms tagged 0 stayed where the potentials put them, and those tagged 2 moved as one body. The undoped stacks' and crystalline oxides' values were calculated beforehand in the DFT code, with the same PAW files. A threshold shift is the vacuum step of a blank, which is the same stack with a layer of HfO₂, less this stack's.", "check_against_measurements": "This method missed its check: for six elements, differences between mean shifts were 0.32 V off, where 0.25 was allowed and predicting no change gives 0.44. That supports a large change's direction, and not its size. The other quantities are unchecked. Measured with Al alone, in other stacks: +40 mV for each 10¹⁴/cm² (Suarez-Segovia et al., IEEE Electron Device Letters), and +0.12 V for 0.56 nm of its oxide (Zheng et al., IEEE Transactions on Electron Devices, 2022).", "limits": "There is no silicon channel, gate metal or fixed charge, and the layer was put at the interface by hand. The potentials have no explicit long-range electrostatics. PET-MAD's energies favour large dipoles more than r²SCAN's do, so it probably exaggerates differences between layers. The slab's free faces can set its gap. The melt's height is fixed by an assumed volume for each oxide, which the added thickness mostly repeats.", "note": "This is one small glass. Its step scatters from glass to glass by 0.6 to 1.2 V, depending on the layer, so only the mean of many is a prediction. A state's shares are as the DFT code divides it among the atoms, and another division would give other shares.", "zero_of_the_shifts": "The blank only adds HfO₂ to HfO₂, which should shift nothing, yet its vacuum step lies 0.26 ± 0.05 V from that of the stack with no layer, for an unknown cause. So the zero of these shifts is unsure by about that much, and those from the blank were mostly more negative than the measured ones.", "threshold_shift_of_all_cells_V": {"mean": -0.264, "standard_error": 0.083, "cells": 128, "mean_from_the_stack_with_no_layer": 0.0}, "r2SCAN": {"vacuum_step_hafnia_less_silica_eV": -1.748, "slab_gap_eV": 4.018, "highest_filled_state_shares": {"Si": 0.04, "O": 0.94, "Hf": 0.0, "Mg": 0.01, "Al": 0.0}, "lowest_empty_state_shares": {"Si": 0.0, "O": 0.4, "Hf": 0.6, "Mg": 0.0, "Al": 0.0}, "threshold_shift_V": -0.164, "largest_force_left_eV_per_angstrom": 0.083, "dopants": {"Al": {"effective_coordination_number": 4.1, "oxygen_bond_angstrom": 1.799, "share_of_its_oxygens_on_Si": 0.33, "share_of_its_oxygens_on_Hf": 0.67}, "Mg": {"effective_coordination_number": 4.06, "oxygen_bond_angstrom": 2.048, "share_of_its_oxygens_on_Si": 0.23, "share_of_its_oxygens_on_Hf": 0.69}}, "Si_O_Si_bridges": 44, "oxygens_on_one_Si": 8, "O_O_bonds": 0}, "structure_from_the_learned_potentials": {"cell_angstrom": [10.5, 10.5, 28.0], "elements": "Si Si O O O O Si Si O Si Si Si O O Si O O O O O Si Si Si O Si Si O O Si Si O Si O O O O O Si Si O O O O O O O O O O O Si O Si O O O Si O O O Si O O O O O O O O Si Si O O O O O O O O Hf Hf O Hf Hf O O Hf O O Hf Hf O O O Hf O O O O O O O Hf O O Hf Hf Hf Hf O O Hf Hf O O O Hf Hf O O O O O O Hf O O Hf Hf O O O O Hf O O Hf O O O Hf O Hf O Mg O Mg O O O Mg O Al O O Mg Al O O Al Al O", "tags": "010100010111011111010101011000001110111100011011101101011010000110011010122222112222222112211212121211111112222112212221112122121212211111221111111111111111111111", "positions_angstrom": [[0.085, 1.847, 6.151], [1.019, 8.036, 9.116], [5.733, 1.923, 8.814], [0.143, 2.732, 12.334], [9.48, 2.924, 5.52], [9.494, 8.159, 6.091], [8.336, 3.964, 6.147], [9.379, 5.518, 13.364], [6.788, 7.422, 5.861], [3.039, 3.54, 11.125], [6.769, 1.676, 10.137], [1.156, 1.418, 12.094], [6.843, 3.628, 5.572], [3.165, 7.17, 11.612], [4.449, 7.967, 11.214], [5.551, 0.416, 14.165], [5.796, 7.236, 11.764], [0.432, 0.727, 10.774], [8.656, 5.58, 6.042], [8.022, 6.564, 13.249], [0.212, 9.227, 6.442], [0.115, 3.957, 11.232], [4.4, 2.756, 8.419], [9.576, 5.013, 11.821], [8.275, 7.118, 6.523], [8.905, 7.607, 9.471], [1.062, 8.763, 10.568], [4.267, 8.167, 5.08], [3.259, 9.254, 5.83], [3.869, 7.798, 8.198], [1.657, 8.867, 5.719], [5.261, 3.991, 5.833], [4.177, 4.148, 12.1], [8.127, 6.96, 10.677], [8.92, 4.236, 14.264], [4.216, 2.88, 5.208], [4.594, 9.441, 11.99], [8.045, 10.465, 12.321], [7.148, 6.432, 11.808], [3.588, 3.457, 9.614], [1.594, 2.156, 5.602], [10.28, 0.24, 5.955], [2.362, 7.375, 8.626], [4.661, 8.089, 9.582], [1.364, 0.57, 13.384], [8.092, 7.309, 8.143], [8.254, 1.886, 9.488], [2.552, 2.069, 11.544], [6.105, 2.552, 11.333], [3.715, 9.208, 7.4], [5.785, 3.802, 12.339], [9.141, 9.201, 9.734], [5.203, 6.975, 5.759], [6.762, 4.894, 11.641], [8.313, 3.641, 7.727], [0.285, 6.233, 13.659], [10.289, 9.748, 10.792], [0.012, 2.103, 7.753], [10.363, 6.905, 9.246], [4.516, 6.73, 7.199], [3.172, 1.799, 5.879], [5.078, 5.465, 5.133], [3.427, 1.845, 7.49], [1.698, 4.53, 11.295], [10.181, 3.585, 9.736], [3.462, 0.288, 5.323], [4.916, 3.97, 7.445], [7.154, 9.291, 13.03], [7.127, 0.307, 10.986], [9.313, 2.744, 8.621], [5.544, 9.57, 13.295], [0.502, 9.185, 8.06], [0.343, 9.403, 15.853], [4.235, 4.265, 21.108], [1.758, 2.51, 22.865], [4.567, 6.015, 22.919], [9.817, 2.508, 22.92], [1.758, 6.012, 22.866], [10.241, 7.404, 17.992], [4.015, 9.556, 17.416], [3.124, 9.512, 21.392], [7.007, 9.513, 22.864], [5.712, 7.761, 22.494], [0.461, 4.257, 22.495], [4.235, 0.763, 21.108], [1.707, 7.762, 20.907], [0.46, 7.758, 22.494], [2.609, 6.964, 14.649], [8.374, 1.265, 13.189], [0.463, 0.758, 22.495], [8.375, 9.511, 21.392], [8.045, 4.12, 17.186], [5.043, 7.79, 16.674], [9.487, 0.759, 21.107], [1.589, 0.796, 18.859], [6.957, 7.758, 20.907], [3.386, 9.605, 15.481], [1.758, 9.51, 22.865], [0.014, 4.683, 17.561], [7.009, 6.014, 22.867], [8.052, 5.936, 19.159], [2.864, 9.59, 19.255], [4.239, 2.508, 17.591], [2.884, 2.522, 19.284], [2.707, 7.858, 17.373], [6.68, 4.2, 18.759], [1.599, 4.203, 18.711], [3.124, 6.014, 21.393], [5.71, 0.761, 22.495], [4.566, 9.511, 22.919], [7.005, 2.51, 22.864], [8.946, 6.005, 17.205], [7.239, 7.687, 15.157], [9.818, 6.009, 22.917], [1.707, 4.261, 20.909], [5.472, 5.939, 18.802], [8.374, 2.508, 21.393], [8.374, 6.009, 21.392], [4.564, 2.514, 22.92], [5.608, 0.804, 16.994], [0.402, 2.374, 18.609], [7.702, 7.776, 17.297], [9.485, 4.257, 21.108], [8.075, 2.536, 19.242], [3.124, 2.513, 21.392], [6.957, 0.76, 20.908], [8.044, 9.444, 19.289], [5.709, 4.262, 22.496], [9.377, 2.576, 17.29], [6.954, 4.263, 20.909], [6.026, 3.764, 13.91], [1.707, 0.763, 20.907], [9.485, 7.76, 21.105], [6.524, 7.706, 18.865], [7.594, 2.276, 15.494], [2.412, 6.042, 19.226], [6.954, 0.678, 18.793], [10.251, 2.113, 15.586], [4.236, 7.763, 21.106], [9.817, 9.509, 22.919], [9.327, 9.255, 17.101], [3.054, 4.218, 17.363], [1.431, 7.958, 18.833], [5.541, 9.48, 18.823], [3.867, 6.124, 17.629], [5.606, 3.776, 16.852], [2.145, 6.239, 12.866], [5.361, 8.181, 14.198], [9.272, 7.292, 15.576], [7.657, 9.684, 15.698], [1.69, 0.152, 15.189], [7.058, 5.807, 15.736], [3.894, 7.956, 15.187], [8.594, 0.705, 17.533], [0.341, 9.788, 18.574], [0.709, 7.581, 15.067], [6.819, 4.013, 15.493], [5.547, 2.45, 19.078], [2.832, 0.905, 17.234], [9.053, 2.42, 14.309], [6.692, 0.699, 15.49], [9.45, 9.648, 12.16]]}, "structure_after_r2SCAN": {"cell_angstrom": [10.5, 10.5, 28.0], "elements": "Si Si O O O O Si Si O Si Si Si O O Si O O O O O Si Si Si O Si Si O O Si Si O Si O O O O O Si Si O O O O O O O O O O O Si O Si O O O Si O O O Si O O O O O O O O Si Si O O O O O O O O Hf Hf O Hf Hf O O Hf O O Hf Hf O O O Hf O O O O O O O Hf O O Hf Hf Hf Hf O O Hf Hf O O O Hf Hf O O O O O O Hf O O Hf Hf O O O O Hf O O Hf O O O Hf O Hf O Mg O Mg O O O Mg O Al O O Mg Al O O Al Al O", "tags": "010100010111011111010101011000001110111100011011101101011010000110011010122222112222222112211212121211111112222112212221112122121212211111221111111111111111111111", "positions_angstrom": [[0.085, 1.847, 6.151], [1.017, 8.056, 9.139], [5.733, 1.923, 8.814], [0.004, 2.841, 12.231], [9.48, 2.924, 5.52], [9.494, 8.159, 6.091], [8.336, 3.964, 6.147], [9.259, 5.538, 13.31], [6.788, 7.422, 5.861], [2.923, 3.572, 11.056], [6.752, 1.68, 10.116], [0.984, 1.52, 12.063], [6.843, 3.628, 5.572], [3.025, 7.171, 11.644], [4.325, 7.927, 11.219], [5.25, 0.528, 14.025], [5.645, 7.201, 11.87], [0.284, 0.771, 10.769], [8.656, 5.58, 6.042], [7.889, 6.56, 13.146], [0.212, 9.227, 6.442], [0.04, 4.062, 11.158], [4.4, 2.756, 8.419], [9.54, 5.163, 11.742], [8.275, 7.118, 6.523], [8.872, 7.652, 9.47], [1.008, 8.822, 10.585], [4.267, 8.167, 5.08], [3.259, 9.254, 5.83], [3.869, 7.798, 8.198], [1.657, 8.867, 5.719], [5.261, 3.991, 5.833], [4.087, 4.192, 11.97], [7.97, 7.09, 10.638], [8.79, 4.24, 14.141], [4.216, 2.88, 5.208], [4.433, 9.44, 11.906], [7.899, 10.462, 12.296], [7.019, 6.437, 11.71], [3.514, 3.434, 9.57], [1.594, 2.156, 5.602], [10.28, 0.24, 5.955], [2.362, 7.375, 8.626], [4.637, 8.023, 9.606], [1.094, 0.709, 13.386], [8.092, 7.309, 8.143], [8.26, 1.91, 9.529], [2.41, 2.126, 11.534], [6.063, 2.54, 11.309], [3.715, 9.208, 7.4], [5.676, 3.846, 12.191], [9.1, 9.247, 9.702], [5.203, 6.975, 5.759], [6.674, 4.905, 11.451], [8.313, 3.641, 7.727], [0.075, 6.337, 13.74], [10.2, 9.775, 10.802], [0.012, 2.103, 7.753], [10.339, 6.943, 9.318], [4.516, 6.73, 7.199], [3.172, 1.799, 5.879], [5.078, 5.465, 5.133], [3.427, 1.845, 7.49], [1.622, 4.604, 11.235], [10.155, 3.677, 9.663], [3.462, 0.288, 5.323], [4.916, 3.97, 7.445], [6.933, 9.309, 12.997], [7.039, 0.278, 10.928], [9.313, 2.744, 8.621], [5.307, 9.651, 13.237], [0.502, 9.185, 8.06], [-0.207, 9.482, 15.913], [3.357, 4.3, 20.988], [0.88, 2.544, 22.745], [3.689, 6.049, 22.799], [8.939, 2.542, 22.8], [0.881, 6.047, 22.746], [9.386, 7.464, 18.057], [3.178, 9.518, 17.35], [2.246, 9.546, 21.272], [6.129, 9.548, 22.744], [4.834, 7.795, 22.374], [-0.417, 4.291, 22.375], [3.357, 0.797, 20.988], [0.829, 7.797, 20.787], [-0.418, 7.793, 22.374], [2.424, 6.824, 14.706], [8.184, 1.278, 13.151], [-0.415, 0.792, 22.375], [7.497, 9.545, 21.272], [7.273, 4.186, 17.111], [4.252, 7.805, 16.809], [8.609, 0.794, 20.987], [0.811, 0.85, 18.731], [6.08, 7.793, 20.787], [2.813, 9.565, 15.372], [0.88, 9.544, 22.745], [-0.74, 4.72, 17.483], [6.131, 6.048, 22.747], [7.223, 6.005, 19.032], [2.04, 9.597, 19.137], [3.512, 2.555, 17.403], [2.097, 2.538, 19.152], [1.754, 7.866, 17.179], [5.867, 4.279, 18.652], [0.846, 4.222, 18.602], [2.246, 6.048, 21.273], [4.832, 0.795, 22.375], [3.688, 9.545, 22.799], [6.127, 2.544, 22.744], [8.219, 6.056, 17.125], [7.067, 7.754, 14.829], [8.94, 6.043, 22.797], [0.829, 4.296, 20.789], [4.672, 5.952, 18.639], [7.496, 2.542, 21.273], [7.497, 6.043, 21.272], [3.686, 2.549, 22.8], [5.034, 0.92, 16.84], [-0.387, 2.419, 18.587], [6.986, 7.85, 17.077], [8.607, 4.291, 20.988], [7.262, 2.583, 19.129], [2.247, 2.548, 21.272], [6.079, 0.795, 20.788], [7.206, 9.461, 19.159], [4.832, 4.297, 22.376], [8.621, 2.629, 17.243], [6.077, 4.297, 20.789], [5.848, 3.87, 13.76], [0.829, 0.798, 20.787], [8.608, 7.794, 20.985], [5.738, 7.764, 18.621], [7.139, 2.374, 15.419], [1.634, 6.077, 19.107], [6.167, 0.716, 18.671], [9.734, 2.078, 15.68], [3.358, 7.797, 20.986], [8.939, 9.543, 22.799], [8.674, 9.316, 17.05], [2.293, 4.224, 17.235], [0.608, 7.987, 18.755], [4.731, 9.572, 18.688], [3.051, 6.148, 17.413], [4.868, 3.836, 16.626], [1.919, 6.289, 12.883], [5.069, 8.336, 14.243], [8.896, 7.336, 15.574], [7.247, 9.758, 15.525], [1.081, 0.271, 15.206], [6.633, 5.899, 15.52], [3.579, 8.004, 15.104], [7.838, 0.755, 17.46], [-0.461, 9.848, 18.587], [0.507, 7.605, 15.293], [6.238, 4.101, 15.448], [4.723, 2.545, 18.932], [2.111, 0.917, 17.094], [8.667, 2.468, 14.313], [6.252, 0.774, 15.459], [9.303, 9.637, 12.15]]}, "run_times": ["melt and quench of 2 cells with the learned potential PET-MAD, 64 runs (162 atoms): 2,383 to 5,736 s each on 4 vCPUs (AMD EPYC, Intel Xeon).", "r²SCAN relaxation, 128 runs (162 atoms): 90 to 1,083 s each on 16 vCPUs (AMD EPYC, Intel Xeon).", "HSE06 single point, 4 runs (162 atoms): 473 to 665 s each on 16 vCPUs (AMD EPYC, Intel Xeon)."]}